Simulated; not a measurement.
{"formula": "KTlGeSeS2", "space_group": "P-1", "property": "spin–orbit splittings at the band edges", "method": {"name": "r²SCAN with spin–orbit coupling", "program": "dft", "known_error": "In our tests on 11 semiconductors with no atom heavier than tellurium, r²SCAN's split-off energies were typically 5% under the measured ones (in Carrier and Wei, arXiv:cond-mat/0403409), while its gaps are usually too narrow, and its spin splittings have had only one test against measurement (Sakano et al., arXiv:1205.3005)."}, "notes": ["The bands, and so the gap, were made self-consistent with spin–orbit coupling, with no atom moved.", "The crystal has an inversion, which with time reversal keeps every level twofold, so no band's spins are split.", "Coordinates of k are in the reciprocal axes of the conventional cell.", "The remaining notes are on the crystal's structure and ground state.", "The gap in r²SCAN+rVV10 is typically 20 to 30% too narrow, by our tests."], "values": {"r²SCAN_gap_without_the_coupling_eV": 1.9, "r²SCAN_gap_with_the_coupling_eV": 1.86, "valence_top_at": "zone-boundary point k = (0.5, 0.5, 0)", "conduction_bottom_at": "near k = (−0.01, 0.05, 0.23)", "valence_spin_splitting_meV": 0, "valence_spin_splitting_coefficient_α_eV_Å": 0, "conduction_spin_splitting_meV": 0, "conduction_spin_splitting_coefficient_α_eV_Å": 0}, "structure": {"cell": {"a": 6.705, "b": 7.328, "c": 8.501, "alpha": 88.21, "beta": 68.77, "gamma": 61.76}, "sites": [["K", "2i", 0.1039, 0.0669, 0.1862], ["Tl", "2i", 0.2783, 0.3243, 0.6124], ["Ge", "2i", 0.4255, 0.457, 0.1854], ["Se", "2i", 0.449, 0.8853, 0.7639], ["S", "2i", 0.2089, 0.6982, 0.4119], ["S", "2i", 0.2386, 0.5281, -0.0033]], "relaxed_in": "r²SCAN+rVV10", "starting_structure": "a calculated one from the Open Quantum Materials Database"}, "ground_state": {"method": "r²SCAN+rVV10", "program": "dft", "energy_above_hull_meV_per_atom": 10, "magnetic_order": "none"}, "notes_on_the_results": {"notes": ["Without the coupling, neither edge is a threefold level that lies clear of the other bands, so no split-off energy is given."]}, "run_times": {"this_property": ["r²SCAN single point (12 atoms, 32 k-points): 14 s on 4 vCPUs (Intel Xeon).", "r²SCAN single point (12 atoms, 120 k-points): 9 s on 16 vCPUs (AMD EPYC).", "r²SCAN single point with band energies, 2 runs (12 atoms, 32 k-points): 10 s (bands at 46 k-points) and 19 s (bands at 130 k-points) on 16 vCPUs.", "r²SCAN+SOC single point with band energies (12 atoms, 32 k-points, with a search for the band edges over many further k-points): 29 s on 16 vCPUs (Intel Xeon).", "Together these used 19 vCPU-minutes."]}}